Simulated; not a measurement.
{"formula": "Ca4PBr5", "space_group": "C2/m", "property": "band gap under pressure", "method": {"name": "r²SCAN+rVV10, from cells of slightly less and more volume with the shape and atoms relaxed, at 0 K", "program": "dft", "known_error": "In our tests of r²SCAN on nine mostly stiff crystals without moments, the gap's dE/d ln V was on average 1.0 eV from the measured one and its dE/dP 7 meV per GPa, though a soft crystal's error per GPa can be many times that."}, "notes": ["The remaining notes are on the crystal's structure and ground state.", "The gap of a halide in r²SCAN+rVV10 is typically 25 to 35% too narrow, by our tests."], "values": {"gap_slope_with_pressure_meV_per_GPa": -74.1, "gap_slope_with_log_volume_eV": 1.92, "least_direct_gap_slope_with_log_volume_eV": 1.83, "hydrostatic_bulk_modulus_GPa": 25.9}, "structure": {"cell": {"a": 18.087, "b": 4.183, "c": 8.185, "beta": 105.25}, "sites": [["Ca", "4i", 0.1613, 0, 0.1012], ["Ca", "4i", 0.4975, 0, 0.7637], ["P", "2a", 0, 0, 0], ["Br", "2c", 0, 0, 0.5], ["Br", "4i", 0.3309, 0, 0.1521], ["Br", "4i", 0.3304, 0, 0.655]], "relaxed_in": "r²SCAN+rVV10", "starting_structure": "a calculated one from the Alexandria database"}, "ground_state": {"method": "r²SCAN+rVV10", "program": "dft", "energy_above_hull_meV_per_atom": 3, "band_gap_eV": 2.32, "magnetic_order": "none"}, "notes_on_the_results": {"notes": ["With 2% less and more volume (steps of 0.02 in ln V), and the shape and atoms relaxed, the pressure changes by +0.55 and −0.48 GPa, which is a bulk modulus of 25.9 GPa. Each 1% of volume changes a by 0.27%, b by 0.25% and c by 0.41%, and the angles too.", "The r²SCAN+rVV10 gap changes by −39 meV when squeezed and by +38 meV when stretched, so dE/d ln V is 1.92 eV and dE/dP is −74.1 meV per GPa.", "The least direct gap changes by −37 meV when squeezed and by +36 meV when stretched, so its dE/d ln V is 1.83 eV and its dE/dP is −70.8 meV per GPa."]}, "run_times": {"this_property": ["r²SCAN+rVV10 relaxation in a fixed cell, 7 runs (10 atoms, 135 k-points): from 10 s (1 step) to 40 s (4 steps) on 16 vCPUs (Intel Xeon), summing to 2.2 min.", "r²SCAN+rVV10 single point with band energies, 3 runs (10 atoms, 36 k-points, bands at 45 k-points): 7 to 9 s each on 16 vCPUs (Intel Xeon), summing to 25 s.", "Together these used 42 vCPU-minutes."]}}